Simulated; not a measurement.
{"formula": "ZnCoFe4O8", "space_group": "R3m", "property": "electric field gradients and quadrupole couplings", "method": {"name": "r²SCAN+U (U = 2.3 eV on Co and 2.5 eV on Fe)", "program": "dft", "known_error": "In our tests on 74 crystals, none a known magnet or with a U, 83 quadrupole couplings lay typically 10% from the measured ones, but small ones can be far off, and in four salts with nearly degenerate d orbitals Fe's Mössbauer splittings were mostly 1.6 to 3 times too large."}, "notes": ["The gradients are for atoms at rest. Vzz is the tensor's principal value of largest size. A coupling is the size of eQVzz/h, for the isotope's tabulated quadrupole moment Q (Stone, IAEA, INDC(NDS)-0833, 2021). A site's number counts its element's sites in the structure's order.", "The gradients are those of the magnetic state, whose order, uneven filling of the orbitals or slight distortion can give a site a gradient or an asymmetry that the structure's symmetry forbids. Where it makes a site's atoms differ, the largest is given. An NQR line leaves out the hyperfine field of that order, which would split it.", "The remaining notes are on the crystal's structure and ground state.", "In our tests on oxides, the gap in r²SCAN with a U missed measured ones by 0.5 eV on average, and was about as often too wide as too narrow.", "r²SCAN+U can choose the wrong magnetic order, or give one to a crystal that really has none."], "caution": "The crystal's structure or ground state is in some doubt; see the notes after the results.", "values": {"sites": {"Zn": {"Vzz_1e21_V_per_m2": -0.76, "asymmetry": 0.0, "isotope": "67Zn", "quadrupole_coupling_size_MHz": 2.24, "highest_NQR_line_MHz": 0.672}, "Co": {"Vzz_1e21_V_per_m2": 0.2, "asymmetry": 0.0, "Vzz_axis": "along c (towards a neighbouring O)", "isotope": "59Co", "quadrupole_coupling_size_MHz": 2.03, "highest_NQR_line_MHz": 0.435}, "Fe1": {"Vzz_1e21_V_per_m2": 0.86, "asymmetry": 0.0}, "Fe2": {"Vzz_1e21_V_per_m2": 2.3, "asymmetry": 0.29}, "O1": {"Vzz_1e21_V_per_m2": 2.56, "asymmetry": 0.0, "isotope": "17O", "quadrupole_coupling_size_MHz": 1.59, "highest_NQR_line_MHz": 0.476}, "O2": {"Vzz_1e21_V_per_m2": 3.34, "asymmetry": 0.0, "isotope": "17O", "quadrupole_coupling_size_MHz": 2.07, "highest_NQR_line_MHz": 0.621}, "O3": {"Vzz_1e21_V_per_m2": 2.68, "asymmetry": 0.51, "isotope": "17O", "quadrupole_coupling_size_MHz": 1.66, "highest_NQR_line_MHz": 0.476}, "O4": {"Vzz_1e21_V_per_m2": 3.42, "asymmetry": 0.4, "isotope": "17O", "quadrupole_coupling_size_MHz": 2.12, "highest_NQR_line_MHz": 0.617}}}, "structure": {"cell": {"a": 5.962, "c": 14.606}, "sites": [["Zn", "3a", 0, 0, 0], ["Co", "3a", 0, 0, 0.3766], ["Fe", "3a", 0, 0, 0.6218], ["Fe", "9b", 0.169, 0.831, 0.8318], ["O", "3a", 0, 0, 0.2413], ["O", "3a", 0, 0, 0.754], ["O", "9b", 0.1558, 0.8442, 0.0896], ["O", "9b", 0.1733, 0.8267, 0.5772]], "relaxed_in": "r²SCAN+U (U = 2.3 eV on Co and 2.5 eV on Fe)", "starting_structure": "a calculated one from the Materials Project"}, "ground_state": {"method": "r²SCAN+U", "program": "dft", "energy_above_hull_meV_per_atom": 24, "magnetic_order": "ferrimagnetic"}, "notes_on_the_results": {"notes": ["By Löwdin's projections, Co's d orbitals hold 7.25 electrons, and dxy + dx²−y² − (dxz + dyz)/2 − dz² is 0.00, with z along the axis of Vzz. These counts move charge from anions to cations, so they compare only between sites with like neighbours, and to about 0.03 electron. A positive imbalance makes Vzz more positive, but uneven p orbitals, which aren't counted, often outweigh it.", "The remaining notes are on the crystal's structure and ground state.", "Another structure of this formula, one from the Materials Project in space group F-43m, lies 18 meV per atom below the crystal.", "The electrons with a U may settle in several states, and this is the lowest that a search found in this cell."]}, "run_times": {"this_property": ["r²SCAN+U single point with electric field gradients (14 atoms, 320 k-points, spin-polarised): 80 s on 4 vCPUs (AMD EPYC).", "r²SCAN+U single point (14 atoms, 320 k-points, spin-polarised): 98 s on 4 vCPUs (AMD EPYC).", "Together these used 12 vCPU-minutes."]}}